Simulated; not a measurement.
{"formula": "SmBO3", "space_group": "P-1", "property": "dielectric response", "method": {"name": "r²SCAN perturbation theory, at 0 K", "program": "our DFT code", "known_error": "In our tests against measurements, in r²SCAN, electronic permittivities of main-group and closed-shell compounds were typically 4% too high (65 crystals), and static ones under 20 were 4% off (85, mostly measured at room temperature); in oxides with 4f in the core, three electronic ones were within 7% and four static ones under 30 were 1 to 22% off."}, "notes": ["The indices and the reflectance, at normal incidence, hold well below the gap and above the vibrations, and the polarisability is by Clausius and Mossotti's relation. A single permittivity is a mean over directions, and the single index and the reflectance follow from the mean electronic permittivity. The principal indices are listed lowest first, and the birefringence is their spread.", "Tensors have x along a and y in the plane of a and b, and a Born tensor is that of the atom at its site's listed position, with a row for each direction of the field. An element's sites are numbered in the structure's order.", "The listed frequencies are harmonic, at Γ and transverse, with each degenerate set given once. Stability away from Γ wasn't calculated.", "The remaining notes are on the crystal's structure and ground state.", "A measured crystal that otherwise matches it is reported with a distortion to a lower symmetry, which the calculated one lacks.", "A real form can lie above another if it is made at high pressure or temperature. DFT can also misrank two forms, as r²SCAN puts rutile above anatase, and hcp Co above bcc.", "Sm is calculated as trivalent, with its 4f electrons held in the core, so their moment and levels are left out. Its PAW file is pslibrary's, regenerated with an added f projector that was set by agreement with VASP.", "Sm's empty 4f level may really lie below the conduction band, and narrow the gap.", "The gap in r²SCAN is usually too narrow, unless a real 4f level lies inside it."], "caution": "The crystal's structure or ground state is in some doubt; see the notes after the results.", "structure": {"cell": {"a": 6.234, "b": 6.487, "c": 6.492, "alpha": 93.09, "beta": 107.91, "gamma": 107.44}, "sites": [["Sm", "2i", 0.0589, 0.3455, 0.271], ["Sm", "2i", 0.4377, 0.2178, 0.8133], ["B", "2i", 0.0228, 0.7861, 0.2405], ["B", "2i", 0.4905, 0.2712, 0.2763], ["O", "2i", 0.0304, 0.0261, 0.7706], ["O", "2i", 0.0891, 0.3636, 0.6464], ["O", "2i", 0.1499, 0.717, 0.1281], ["O", "2i", 0.3752, 0.3845, 0.1279], ["O", "2i", 0.3781, 0.8343, 0.7971], ["O", "2i", 0.4541, 0.2661, 0.4708]], "relaxed_in": "r²SCAN", "starting_structure": "a measured one from the Crystallography Open Database"}, "values": {"static_permittivity": 11.6, "electronic_permittivity": 3.44, "ionic_permittivity": 8.21, "refractive_index": 1.85, "principal_refractive_indices": [1.779, 1.874, 1.906], "birefringence": 0.127, "reflectance_below_the_gap": 0.09, "electronic_polarisability_Å3_per_formula_unit": 6.29, "static_permittivity_tensor": [[12.1, 0.6, 2.2], [0.6, 10.9, -0.1], [2.2, -0.1, 12.0]], "electronic_permittivity_tensor": [[3.53, -0.1, -0.16], [-0.1, 3.41, -0.12], [-0.16, -0.12, 3.37]], "born_charges_e": [{"site": "Sm1", "mean": 3.94, "tensor": [[3.96, -0.11, -0.14], [-0.17, 4.1, -0.07], [-0.07, -0.04, 3.75]]}, {"site": "Sm2", "mean": 3.95, "tensor": [[4.04, 0.12, -0.12], [0.18, 3.83, -0.2], [-0.17, -0.26, 3.99]]}, {"site": "B1", "mean": 2.24, "tensor": [[2.49, -0.59, -0.88], [-0.54, 2.71, -0.41], [-0.92, -0.44, 1.53]]}, {"site": "B2", "mean": 2.2, "tensor": [[2.45, -0.78, -0.69], [-0.83, 1.53, -0.49], [-0.73, -0.51, 2.62]]}, {"site": "O1", "mean": -2.05, "tensor": [[-1.95, 0.39, -0.02], [0.38, -3.14, -0.08], [-0.02, -0.06, -1.06]]}, {"site": "O2", "mean": -2.07, "tensor": [[-1.98, 0.15, 0.42], [0.11, -2.16, 0.52], [0.47, 0.53, -2.07]]}, {"site": "O3", "mean": -2.08, "tensor": [[-2.67, 0.16, 0.44], [0.15, -1.61, 0.12], [0.35, 0.06, -1.95]]}, {"site": "O4", "mean": -2.06, "tensor": [[-2.09, 0.29, 0.21], [0.26, -1.99, 0.27], [0.2, 0.31, -2.11]]}, {"site": "O5", "mean": -2.04, "tensor": [[-2.41, 0.47, 0.2], [0.51, -2.04, -0.03], [0.29, -0.08, -1.69]]}, {"site": "O6", "mean": -2.02, "tensor": [[-1.84, -0.09, 0.58], [-0.06, -1.23, 0.38], [0.6, 0.48, -3.0]]}], "infrared_active_frequencies_cm-1": [95, 113, 124, 150, 167, 198, 210, 225, 275, 287, 292, 304, 326, 350, 367, 559, 578, 657, 671, 720, 740, 941, 949, 1175, 1179, 1328, 1338], "permittivity_that_each_adds": [1.26, 0.03, 0.61, 0.18, 0.19, 0.87, 0.91, 1.47, 0.38, 0.05, 0.51, 0.3, 0.62, 0.08, 0.03, 0.01, 0.0, 0.01, 0.02, 0.11, 0.03, 0.0, 0.0, 0.12, 0.16, 0.08, 0.17], "other_optical_frequencies_cm-1": [78, 87, 109, 121, 151, 154, 175, 207, 228, 236, 252, 276, 285, 301, 324, 340, 375, 400, 573, 584, 643, 667, 729, 734, 947, 954, 1194, 1194, 1333, 1347], "highest_polar_longitudinal_frequency_cm-1": 1463}, "measured": ["Measured on SmBO3 (phase not stated): static permittivity 9.3 (ceramic, microwave frequency)."], "ground_state": {"method": "r²SCAN", "program": "our DFT code", "energy_above_hull_meV_per_atom": 10, "magnetic_order_without_4f_moments": "none"}, "notes_on_the_results": {"notes": ["Of the 8.21 that the ions add to the mean permittivity, 1.47 comes from the vibration at 225 cm⁻¹ (kinetic energy 74% O and 19% Sm), 1.26 from that at 95 cm⁻¹ (59% O and 34% Sm) and 0.91 from that at 210 cm⁻¹ (78% O and 16% Sm). The polar vibrations' mean frequency, weighted by what each adds and taken over inverse squares, is 168 cm⁻¹.", "The lowest optical vibration's kinetic energy is 79% Sm and 18% O, and the highest one's 74% B and 26% O.", "The structure's symmetry forbids piezoelectricity.", "The remaining notes are on the crystal's structure and ground state.", "The crystal's relaxation began in space group P1 with 20 atoms in the primitive cell, and ended within 0.03 Å of the higher symmetry of space group P-1.", "The crystal lies 10 meV per atom above another structure of this formula, one built by analogy with a form of GdBO₃, in space group C2/c."]}, "run_times": {"this_property": ["Our DFT code, r²SCAN DFPT Γ-point phonons, permittivity and Born charges with their ground state (20 atoms, 48 k-points): 15 min on 16 vCPUs (AMD EPYC)."]}}